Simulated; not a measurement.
{"formula": "Mn2Pt9Bi", "space_group": "P4/mmm", "property": "orbital make-up of the electronic states", "method": {"name": "r²SCAN, with Löwdin's projections of the states", "program": "our DFT code", "known_error": "In our tests on 61 crystals, our DFT code and VASP agreed within 0.05 eV on a centre and 1 point on a share nine times in ten, but another choice of orbitals often changes a share by 10 to 60% of itself, and typically moves a centre by 0.1 eV, or by 0.3 for an early metal's d and 0.7 for a metal's p."}, "notes": ["Our DFT code projects the states on free atoms' orbitals, made orthogonal by Löwdin's method, and our own script averages over energy, so counts and shares are approximate.", "A shell's centre is the mean energy of the middle 80% of its filled states, over all its element's atoms, and its marks are the means around their 10% and 90% points. Its count includes its share of the bonds, so a formally empty shell has one too.", "Energies are from the Fermi level, and states are counted down to −12 eV, or −17 for Bi 6s and Bi 6p. A shell may have gaps between its marks, so its centre is a mean and needn't be a level. Weight in a distant band can pull a mark far out, and the centre too.", "Densities of states are of both spins, and are converged to about 5%, except beside narrow peaks and in dips. Those at the Fermi level are averaged over about 0.1 eV, so beside a steep edge they take in its tail.", "The rest of the states lies in shells that aren't named, such as most elements' outer s, or in no orbital, as between the atoms. Most metals' empty p shells aren't projected on, so their neighbours' counts and shares take in part of that weight.", "These states are calculated without spin–orbit coupling, which would split Bi 6p and Pt 5d.", "The remaining notes are on the crystal's structure and ground state.", "r²SCAN can give a metal moments that are too large, or that the real one lacks, and can choose the wrong order."], "caution": "The crystal's structure or ground state is in some doubt; see the notes after the results.", "values": {"filled_shells": {"Mn 3d": {"electrons_per_atom": 5.5, "centre_eV": -2.85, "lower_mark_eV": -5.2, "upper_mark_eV": -0.9}, "Pt 5d": {"electrons_per_atom": 9.0, "centre_eV": -3.33, "lower_mark_eV": -5.7, "upper_mark_eV": -1.0}, "Bi 6s": {"electrons_per_atom": 1.8, "centre_eV": -11.27, "lower_mark_eV": -13.3, "upper_mark_eV": -2.0}, "Bi 6p": {"electrons_per_atom": 2.9, "centre_eV": -5.38, "lower_mark_eV": -7.6, "upper_mark_eV": -1.7}}, "states_at_the_fermi_level_per_eV_per_atom": 0.64, "mean_states_per_eV_per_atom_in_ranges_from_the_fermi_level": {"−1.5 to 0 eV": 0.99, "−0.3 to 0 eV": 0.72, "0 to 0.3 eV": 0.55, "0 to 1.5 eV": 0.41}, "shares_at_the_fermi_level_percent": {"Pt 5d": 79, "Mn 3d": 5, "Bi 6p": 2, "the rest": 14}, "states_at_the_fermi_level_per_eV_per_atom_of_its_element": {"Mn 3d": 0.19, "Pt 5d": 0.67, "Bi 6s": 0.024, "Bi 6p": 0.18}}, "structure": {"cell": {"a": 3.966, "c": 12.112}, "sites": [["Mn", "2g", 0, 0, 0.3424], ["Pt", "1c", 0.5, 0.5, 0], ["Pt", "2e", 0, 0.5, 0.5], ["Pt", "2h", 0.5, 0.5, 0.3404], ["Pt", "4i", 0, 0.5, 0.1827], ["Bi", "1a", 0, 0, 0]], "relaxed_in": "r²SCAN", "starting_structure": "a calculated one from the Alexandria database"}, "ground_state": {"method": "r²SCAN", "program": "our DFT code", "energy_above_hull_meV_per_atom": 46, "magnetic_order": "ferromagnetic", "kind_of_order_is_decided_in_this_method": false}, "notes_on_the_results": {"notes": ["Within 1.5 eV of the Fermi level the density of states, per eV and atom and averaged over about 0.1 eV, is highest (1.34) at −1.30 eV. Within 1.5 eV of the Fermi level it is lowest (0.24) at +0.70 eV.", "The remaining notes are on the crystal's structure and ground state.", "The magnetic order is undecided, since the lowest states are too close to rank with confidence."]}, "run_times": {"this_property": ["Our DFT code, r²SCAN single point with density of states (12 atoms, 243 k-points, 1,734-point k-mesh for the density of states, spin-polarised): 82 s on 16 vCPUs (Intel Xeon)."]}}